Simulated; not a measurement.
{"formula": "Pd7InSe2", "space_group": "I4/mmm", "property": "relaxed structure and formation energy", "method": {"name": "r²SCAN", "program": "dft", "known_error": "On compounds other than oxides and halides in our tests, it missed measured formation enthalpies by 0.06 eV per atom and volumes by 1.6% on average. Its competing phases and elements may have used any of our builds. Put on one zero, their energies agreed within 0.13 meV per atom in nine of ten, but about one magnetic run in fifty ended in another state."}, "notes": ["A learned potential took the relaxation's first steps, and DFT finished it. No distortion of lower symmetry was looked for, except any that an order of spins or orbitals brings, so the crystal may be unstable against one.", "The hull is built from a list of measured and predicted phases of these elements, in the same method. Most of those were relaxed by a learned potential and then loosely by DFT, which in a few left the potential's cell as it was.", "In our tests the cohesive energies of 22 transition metals missed by 0.4 eV per atom on average, and a compound carries its elements' errors in proportion.", "The states at the Fermi level are averaged over about 0.1 eV.", "A label such as Pd1 counts that element's sites, in the structure's order.", "Our list of phases has no other structure of this formula, so none was compared."], "values": {"formation_energy_eV_per_atom": -0.313, "energy_above_hull_meV_per_atom": 58, "cohesive_energy_eV_per_atom": 3.93, "band_gap_eV": 0.0, "states_at_fermi_level_per_eV_per_atom": 0.57, "unenhanced_sommerfeld_coefficient_mJ_per_K2_per_mol_of_atoms": 1.34, "density_g_per_cm3": 9.98, "volume_Å3_per_atom": 16.93, "magnetic_order": "none", "dimensions_of_bonding": 3, "is_polar": false, "nearest_neighbours_Å": {"Pd–Se": 2.55, "Pd–In": 2.82, "Pd–Pd": 2.82}, "neighbours": {"Pd1": "8 Pd at 2.82 Å and 4 In at 2.89 Å [cuboctahedron]", "Pd2": "4 Se at 2.59 Å and 6 Pd (4 at 2.89 and 2 at 3.13 Å) [PdSe₄ tetrahedron, angles 104 to 112°]", "Pd3": "2 Se at 2.55 Å (106° apart), 7 Pd (2 at 2.82, 4 at 2.89 and 1 at 3.13 Å) and 2 In at 2.82 Å", "In": "12 Pd (8 at 2.82 and 4 at 2.89 Å) [cuboctahedron]", "Se": "8 Pd (4 at 2.55 and 4 at 2.59 Å) [SePd₈ cube]"}, "lowest_mixture_of_other_formulas": [{"formula": "Pd5InSe", "space_group": "P4/mmm", "share_of_atoms": 0.7, "formation_energy_eV_per_atom": -0.411, "structure_is_from": "the Materials Project"}, {"formula": "Pd7Se4", "space_group": "P2_12_12", "share_of_atoms": 0.244, "formation_energy_eV_per_atom": -0.302, "structure_is_from": "the Materials Project"}, {"formula": "Pd4Se", "space_group": "P-42_1c", "share_of_atoms": 0.056, "formation_energy_eV_per_atom": -0.174, "structure_is_from": "the Materials Project"}], "energy_above_that_mixture_meV_per_atom": 58}, "structure": {"cell": {"a": 4.082, "c": 20.321}, "sites": [["Pd", "2a", 0, 0, 0], ["Pd", "4d", 0, 0.5, 0.25], ["Pd", "8g", 0, 0.5, 0.0961], ["In", "2b", 0, 0, 0.5], ["Se", "4e", 0, 0, 0.1715]], "relaxed_in": "r²SCAN", "before_relaxation": {"source": "a calculated one from the Alexandria database", "space_group": "I4/mmm", "cell": {"a": 4.128, "c": 20.378}, "sites": [["Pd", "2a", 0, 0, 0], ["Pd", "4d", 0, 0.5, 0.25], ["Pd", "8g", 0, 0.5, 0.097], ["In", "2b", 0, 0, 0.5], ["Se", "4e", 0, 0, 0.1719]]}}, "notes_on_the_results": {"notes": ["Through its 4 Se, Pd2 shares edges with 6 Pd, and corners with 16 Pd (Pd–Se–Pd 104 to 179°). Through its 2 Se, Pd3 shares an edge with 1 Pd, and corners with 12 Pd (Pd–Se–Pd 69 to 179°). That count leaves out In.", "The formation energy is relative to fcc Pd (ferromagnetic in r²SCAN, unlike the real metal; the moments lower that metal by about 10 meV per Pd atom), tetragonal In and trigonal Se.", "No lower state came from starting with parallel or opposed spins."]}, "run_times": {"relaxation_and_ground_state": ["The learned potential PET-MAD, first guess at the structure, which DFT may not use (10 atoms): 14 s on 4 vCPUs (AMD EPYC).", "r²SCAN single point, 9 runs: from 9 s (10 atoms, 243 k-points, light settings) to 51 s (20 atoms, 100 k-points, spin-polarised, light settings) on 4 vCPUs (AMD EPYC), summing to 3.0 min.", "r²SCAN single point, 2 runs (20 atoms, 100 k-points, spin-polarised, light settings): 17 to 20 s each on 16 vCPUs (AMD EPYC).", "r²SCAN relaxation, 2 runs (10 atoms): 9 s (243 k-points, 6 steps) and 13 s (576 k-points, 5 steps) on 16 vCPUs (AMD EPYC).", "r²SCAN single point with band energies (10 atoms, 256 k-points, bands at 157 k-points): 10 s on 16 vCPUs (AMD EPYC).", "Together these used 31 vCPU-minutes."]}}